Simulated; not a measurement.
{"formula": "NbSeS", "space_group": "P6_3/mmc", "property": "random alloy", "of": {"alloy": "Nb(Se1-xSx)2", "x": 0.5}, "method": {"name": "r²SCAN+rVV10 on a special quasirandom cell of 60 atoms, at 0 K and without the entropy of mixing", "program": "The DFT code, and icet 4.0 for the arrangement", "known_error": "We have no test on such alloys, and in our tests on eight alloys of two metals, the mixing energy missed the measured or fitted one by 17 meV per atom on average, and by 48 in Cu–Au."}, "notes": ["In our tests on small cells of metals, the k-points left errors of up to 4 meV per atom in the mixing energy. That couldn't be checked here, and the error may be larger.", "In our tests on metals, r²SCAN made strong magnets' moments 14% too large on average, and gave moments to many that have no magnetic order, which can also shift a mixing energy.", "Without a U, r²SCAN's gap in a compound with moments on an open d shell can be several times too narrow, or missing.", "The distances are means over each shared site's 3 nearest atoms.", "The formation energy is relative to bcc Nb, trigonal Se and orthorhombic S₈."], "caution": "Some of these results are doubtful; see the notes after them.", "structure": {"cell": {"a": 3.41, "c": 12.539}, "sites": [["Nb", "2b", 0, 0, 0.25], [{"Se": 0.5, "S": 0.5}, "4f", "1/3", "2/3", 0.1216]], "relaxed_in": "r²SCAN+rVV10", "starting_structure": "one between the relaxed NbSe2 and NbS2, both begun in the structure of NbSe2, which is a measured one from the Crystallography Open Database"}, "values": {"mixing_energy_meV_per_atom": 2.3, "interaction_parameter_eV_per_shared_site": 0.014, "formation_energy_eV_per_atom": -1.115, "net_spin_moment_μB_per_atom": 0.26, "mean_sizes_of_spin_moments_in_atomic_spheres_μB": {"Nb": 0.43}, "density_g_per_cm3": 5.36, "volume_Å3_per_atom": 21.05, "volume_above_vegards_law_percent": 0.6, "mean_nearest_neighbour_distances_Å": {"Nb–Se": 2.61, "Nb–S": 2.48}}, "ground_state": {"method": "r²SCAN+rVV10", "program": "dft", "energy_above_hull_meV_per_atom": 12}, "notes_on_the_results": {"notes": ["The cell has no gap in r²SCAN+rVV10, so HSE06 wasn't run.", "By a learned potential, NbS2 would distort in this structure and gain 2 meV per atom. Its energy and volume leave that out, while the alloy's cell was free to distort, so the mixing energy may be too low, and the departure from Vegard's law may be the distortion's.", "Among measured and predicted phases the hull is of Nb3S5 (P1), NbSe3 (P2_1/m) and NbSe2 (P6_3/mmc), and lies 10 meV per atom below the end members in this structure, from which the mixing energy is taken.", "The cell's spins were started in the ferromagnetic order that was found for NbSe2. Another cell, which was started in NbS2's order, gave a mixing energy of 3.8 meV per atom, at x = 0.5. No other start was tried, so a lower state may exist, and a real alloy's spins may be disordered. The mixing energy is taken from each end member's own lowest state, which for NbS2 is antiferromagnetic.", "The structure is the supercell's average, in NbSe2's symmetry, and the atoms lie up to 0.15 Å from its sites. A learned potential took the relaxation's first steps, and DFT finished it.", "Another structure of this formula, one from the Materials Project in space group P-3m1, lies 1 meV per atom below the crystal, which counts as a tie, and has nearly the same volume."]}, "run_times": {"this_property": ["r²SCAN+rVV10 single point, 7 runs (6 atoms): from 6 s (363 k-points, light settings) to 12 s (576 k-points, spin-polarised, light settings) on 4 vCPUs (AMD EPYC), summing to 64 s.", "r²SCAN+rVV10 single point, 7 runs (spin-polarised, light settings): from 6 s (12 atoms, 242 k-points) to 30 s (24 atoms, 108 k-points) on 16 vCPUs (AMD EPYC), summing to 1.7 min.", "r²SCAN+rVV10 relaxation, 7 runs (spin-polarised): from 11 s (6 atoms, 363 k-points, 7 steps) to 92 s (24 atoms, 40 k-points, 7 steps) on 16 vCPUs, summing to 3.5 min.", "r²SCAN+rVV10 single point with band energies, 2 runs (6 atoms, 768 k-points, spin-polarised): 6 s (bands at 38 k-points) and 11 s (bands at 144 k-points) on 16 vCPUs (AMD EPYC).", "The learned potential PET-MAD, first guess at the structure, which DFT may not use (6 atoms): 17 s on 4 vCPUs (AMD EPYC).", "r²SCAN+rVV10 single point, 4 runs (6 atoms): from 9 s (576 k-points, light settings) to 19 s (576 k-points, spin-polarised, light settings) on 4 vCPUs (Intel Xeon), summing to 51 s.", "r²SCAN+rVV10 single point, 13 runs (spin-polarised): from 5 s (12 atoms, 288 k-points, light settings) to 9.8 min (60 atoms, 90 k-points) on 16 vCPUs, summing to 20 min.", "r²SCAN+rVV10 relaxation, 7 runs (spin-polarised): from 7 s (6 atoms, 1,024 k-points, 4 steps) to 10 min (48 atoms, 48 k-points, 7 steps) on 16 vCPUs, summing to 19 min.", "r²SCAN+rVV10 single point with band energies, 3 runs (24 atoms, 256 k-points, spin-polarised): from 17 s (bands at 19 k-points) to 70 s (bands at 62 k-points) on 16 vCPUs, summing to 1.8 min.", "The learned potential PET-OMat, relaxations of the shaken end members, with the choice of their supercell, 2 runs: 75 s (60 atoms) and 1.7 min (48 atoms) on 4 vCPUs (AMD EPYC).", "icet and the learned potential PET-OMat, search for a special quasirandom structure, and its relaxation to start DFT from, 2 runs: 2.9 min (60 atoms) and 3.0 min (48 atoms) on 4 vCPUs (AMD EPYC).", "r²SCAN+rVV10 relaxation, unconverged (60 atoms, 30 k-points, spin-polarised, 6 steps): 17 min on 16 vCPUs (Intel Xeon).", "Together these used 18 vCPU-hours.", "Its runs, timed or not, include those on its pure end members."]}}